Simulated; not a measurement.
{"formula": "BiRhTe", "space_group": "P2_13", "property": "refractive index and optical absorption", "method": {"name": "r²SCAN with spin–orbit coupling, by independent particles, with the shift that would give HSE06's gap without the coupling, and without excitons, local fields or phonons", "program": "dft", "known_error": "In our tests it missed 15 measured gaps of compounds of Tl, Pb or Bi by 0.4 eV on average, mostly too low, and eight refractive indices were 4% too high."}, "notes": ["Each transition is smeared by 0.1 eV, which limits how well an onset is placed.", "The onsets share the error of HSE06's gap. In our tests on 13 compounds of Ru, Rh or Os without moments, to which it gave under 2.3 eV, HSE06's gap was always wider than the measured one, by 0.35 eV on average.", "The remaining notes are on the crystal's structure and ground state.", "The ground state's two gaps alone don't show whether spin–orbit coupling has inverted the bands.", "Without spin–orbit coupling, the gap in r²SCAN of a compound of Pb, Bi or Po can be far wider than the real one, as it is in PbTe and Bi₂Te₃."], "caution": "Some of these results are doubtful; see the notes after them.", "structure": {"cell": {"a": 6.567}, "sites": [["Bi", "4a", 0.1188, 0.1188, 0.1188], ["Rh", "4a", 0.7561, 0.7561, 0.7561], ["Te", "4a", 0.3767, 0.3767, 0.3767]], "relaxed_in": "r²SCAN", "starting_structure": "a calculated one from the Materials Project"}, "values": {"refractive_index_at_long_wavelengths": 5.65, "electronic_permittivity": 31.9, "refractive_index_at_589_nm": 4.23, "abbe_number": null, "onset_of_direct_absorption_at_1_per_μm_eV": 0.55, "onset_above_band_gap_eV": 0.26, "onset_of_direct_absorption_at_10_per_μm_eV": 0.87, "direct_absorption_at_589_nm_per_μm": 73, "efficiency_of_an_ideal_solar_cell_0.5_μm_thick_by_direct_absorption_percent": 4.3}, "ground_state": {"method": "r²SCAN", "program": "dft", "energy_above_hull_meV_per_atom": 0, "magnetic_order": "none"}, "notes_on_the_results": {"notes": ["Every transition is moved up by 0.12 eV, which without the coupling would make the least direct gap 0.62 eV, as in HSE06. The coupling narrows r²SCAN's least direct gap by 0.08 eV, to 0.42 eV, which the shift makes 0.54 eV. It narrows r²SCAN's band gap by 0.09 eV, and the same change turns the 0.38 eV in HSE06 into 0.29 eV.", "Up to 8 eV, the mean ε₂, smoothed by 0.1 eV, has a peak of 33 at 1.9 eV.", "Light of 589 nm lies above the direct gap, so the index there is the real part of a complex one, which we haven't tested and which can change fast with the wavelength. The index doesn't rise from 656 nm to 486, where it is 4.98 and 3.52, so it has no Abbe number.", "Sunlight (AM1.5G) offers 69.0 mA/cm² above the band gap of 0.29 eV, of which a film 500 nm thick on a mirror, with no reflection at its front, absorbs 64.4 by direct transitions. With only the radiative loss of a perfect absorber with that gap, a film's efficiency would be 4.3%.", "Without the coupling, by the same functional and shift, absorption would reach 1 per μm at 0.62 eV, which is 0.24 eV above its band gap of 0.38 eV; at 589 nm the absorption would be 79 per μm and the index 4.42; a film's efficiency would be 7.7%.", "The coupling could be strong enough here to have inverted the bands, which this crystal's symmetry wouldn't show. If it has, this isn't an ordinary insulator's spectrum."]}, "run_times": {"this_property": ["r²SCAN single point (12 atoms, 32 k-points): 6 s on 4 vCPUs (AMD EPYC).", "HSE06 single point with band energies, 4 runs (12 atoms, 54 k-points): from 42 s (bands at 3 k-points) to 71 s (bands at 10 k-points) on 16 vCPUs, summing to 3.9 min.", "HSE06 single point (12 atoms, 54 k-points): 60 s on 16 vCPUs (Intel Xeon).", "r²SCAN+SOC single point with band energies (12 atoms, 54 k-points, with a search for the band edges over many further k-points): 22 s on 16 vCPUs (AMD EPYC).", "r²SCAN+SOC ground state and band symmetries (12 atoms, 4×4×4 k-mesh): 66 s on 16 vCPUs (AMD EPYC).", "r²SCAN+SOC single point with independent-particle optics (12 atoms, 5×5×5 k-mesh, 20×20×20 k-mesh for the optics, 338 bands): 20 min on 16 vCPUs (AMD EPYC).", "r²SCAN single point with independent-particle optics (12 atoms, 5×5×5 k-mesh, 20×20×20 k-mesh for the optics, 169 bands): 3.2 min on 16 vCPUs (AMD EPYC).", "r²SCAN single point with independent-particle optics (12 atoms, 108 k-points, 169 bands, k·p interpolation between the k-points): 64 s on 4 vCPUs (AMD EPYC).", "Together these used 8.1 vCPU-hours."]}}